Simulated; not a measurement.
{"formula": "Cu2InGaO4", "space_group": "P-3m1", "property": "point defect", "of": {"defect": "Pr on In's site"}, "method": {"name": "r²SCAN supercell at one k-point, searched from several starting structures in PBEsol, corrected for its size, and set against HSE06's band edges, with the 4f electrons of Pr held in the core, as many as Pr³⁺ has", "program": "VASP 6.6.1, with our DFT code for the band edges and the permittivity, and pydefect 0.10.1 for the correction", "known_error": "This sort of defect wasn't checked systematically, but donors' levels deeper than 0.1 eV were 0.4 eV from measured ones on average, and anion vacancies' 0.6 eV; any level at which the 4f shell of Pr gains or loses an electron is missing, and so is any charge that needs one; formation energies were 0.5 eV off for Schottky and Frenkel pairs, nearly all in halides, and a like calculation of neutral oxygen vacancies was 0.8 eV off."}, "notes": ["Charges from +2 to −2 were calculated, in a supercell of 96 atoms whose images lie 10.9 Å apart. There, at one mean-value k-point, away from Γ, VASP relaxed 14 defect structures with PBEsol, and then, with r²SCAN, the best at each charge that the defect held. A relaxation stops, often at its first step in the second functional, once it is predicted to gain under 4 meV more in the first or 8 meV in the second, and that gain is counted. One that runs out of steps may have up to 50 meV left. The size correction (after Kumagai and Oba) uses a static permittivity of 6.7 to 11.0 by axis.", "The 4f electrons of Pr are held in the core, so any band edge, level or trapping that they would bring is left out.", "An electron that might trap itself beside it wasn't sought. Only the nearest neighbours are listed, so longer bonds may be left out.", "The remaining notes are on the crystal's structure and ground state.", "r²SCAN binds monovalent Cu in oxides too weakly against divalent Cu and the metal, by about 0.1 eV for each Cu atom in our test against measurement. So it makes Cu₂O unstable against CuO and Cu, though the real one is stable.", "r²SCAN puts Cu's and Ag's filled d levels too high, so such a compound's gap is typically 0.8 to 1.5 eV too narrow, and can close."], "caution": "Some of these results are doubtful; see the notes after them.", "structure": {"cell": {"a": 3.132, "c": 11.548}, "sites": [["Cu", "2d", "1/3", "2/3", 0.2584], ["In", "1a", 0, 0, 0], ["Ga", "1b", 0, 0, 0.5], ["O", "2d", "1/3", "2/3", 0.0992], ["O", "2d", "1/3", "2/3", 0.4177]], "relaxed_in": "r²SCAN", "starting_structure": "a calculated one from the Open Quantum Materials Database"}, "values": {"stable_charges": null, "transition_levels": null, "formation_energy_with_fermi_level_at_valence_band_top_eV": null, "formation_energy_with_fermi_level_in_mid_gap_eV": null}, "ground_state": {"method": "r²SCAN", "program": "our DFT code", "energy_above_hull_meV_per_atom": 66, "magnetic_order": "none"}, "notes_on_the_results": {"notes": ["The band edges are HSE06's, by our DFT code, 1.9 eV apart. Aligned by the mean electrostatic potential, HSE06's valence-band top lies 0.80 eV below r²SCAN's, and its conduction-band bottom 0.24 eV above r²SCAN's, whose gap is 0.83 eV with the supercell's settings. Unless it is said below, a deep level stays put while those edges move, so its depth changes by that edge's shift.", "The defect's levels aren't settled, since the search for a trapped hole found only one that has at most a quarter of its orbital on any one atom, and whose depth this method can't give.", "What follows is what came out all the same, and none of it is settled. The states that are counted give no level in the gap.", "At a charge of 0, it has 6 O at 2.26 to 2.46 Å, where In had 6 O at 2.14 Å, and lies 0.7 Å off the site.", "Formation energy, not settled: 1.99 eV with the Fermi level in mid-gap (1.99 eV at the valence-band top and 1.99 eV at the conduction-band bottom), under the conditions of growth that favour the defect most, with chemical potentials, counted from the elements at 0 K, of −7.02 eV for Pr and −2.31 eV for In, in equilibrium with elemental Cu, solid CuO from the Materials Project, solid In₂O₃ from the Materials Project, solid CuGaO₂ from the Materials Project and solid Pr₃Ga₅O₁₂ from the Materials Project. The competing phases have Pr only as trivalent, so a real phase with another valence could raise the defect's least cost. These energies put the crystal 66 meV per atom above its competing phases of other formulas, so it is taken as level with them, which narrows the chemical potentials' range or fixes them.", "These further numbers aren't settled. At a charge of +1 the search for a trapped hole found one that is bound by 0.22 eV, but only 23% of it lies on its leading atom. The distortion that traps the hole costs 0.16 eV, so that its light would peak at 1.48 eV."]}, "run_times": {"this_property": ["Our DFT code, r²SCAN single point (8 atoms, 144 k-points): 7 s on 4 vCPUs (Intel Xeon Platinum 8488C).", "Our DFT code, HSE06 single point with band energies (8 atoms, 225 k-points, bands at 3 k-points): 48 s on 16 vCPUs (AMD EPYC).", "Our DFT code, r²SCAN single point with band energies (8 atoms, 225 k-points, bands at 4 k-points): 7 s on 4 vCPUs (AMD EPYC).", "Our DFT code, r²SCAN DFPT Γ-point phonons, permittivity and Born charges with their ground state (8 atoms, 225 k-points, further k-points of its own for the field's response): 33 s on 16 vCPUs (AMD EPYC).", "pydefect, finite-size charge corrections, 16 runs: 2 to 5 s each on 4 vCPUs, summing to 44 s.", "Its runs, timed or not, include those on the perfect crystal, and any on an element, but not those behind its hull of competing phases."]}}